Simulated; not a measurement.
{"formula": "NaAgPuCl6", "space_group": "P-31c", "property": "refractive index and optical absorption", "method": {"name": "r²SCAN+rVV10 by independent particles, moved to HSE06's gap, without excitons, local fields, phonons or spin–orbit coupling", "program": "dft", "known_error": "We have no test on magnets, and in our tests on 54 other crystals with direct gaps over 1.2 eV, it missed the refractive index measured below the gap by 3% on average."}, "notes": ["Spin–orbit coupling, which is left out, splits a partly filled f shell, and may change the gap and this spectrum markedly.", "The onsets share the error of HSE06's gap. We have no test on such magnets, and in our tests on four magnetic dioxides of actinides HSE06 missed the measured gap by 0.3 eV on average.", "Coordinates of k are in the reciprocal axes of the conventional cell.", "The remaining notes are on the crystal's structure and ground state.", "A partly filled 5f shell has several states in r²SCAN, and a calculation can end in one that is up to 0.1 eV per atom above the lowest, with another gap and another ranking of the magnetic orders.", "r²SCAN puts the filled 5f levels of plutonium too high and the empty ones too low, so the real gap may be much wider than r²SCAN's, as it was by 1.5 to 2 eV in our tests of three dioxides.", "r²SCAN+rVV10 can choose the wrong magnetic order, or give one to a crystal that really has none."], "caution": "Some of these results are doubtful; see the notes after them.", "values": {"refractive_index_at_long_wavelengths": 1.97, "electronic_permittivity": 3.88, "refractive_index_at_589_nm": 2.34, "refractive_index_at_589_nm_by_polarisation": {"across c": 2.33, "along c": 2.35}, "birefringence_at_long_wavelengths": 0.044, "birefringence_at_589_nm": 0.362, "abbe_number": null, "onset_of_direct_absorption_at_1_per_μm_eV": 2.04, "onset_above_band_gap_eV": 0.03, "onset_of_direct_absorption_at_10_per_μm_eV": 2.45, "direct_absorption_at_589_nm_per_μm": 7.7, "efficiency_of_an_ideal_solar_cell_0.5_μm_thick_by_direct_absorption_percent": 21.3}, "structure": {"cell": {"a": 6.772, "c": 11.725}, "sites": [["Na", "2c", "1/3", "2/3", 0.25], ["Ag", "2b", 0, 0, 0], ["Pu", "2d", "2/3", "1/3", 0.25], ["Cl", "12i", 0.016, 0.3465, 0.625]], "relaxed_in": "r²SCAN+rVV10", "starting_structure": "a calculated one from the Alexandria database"}, "ground_state": {"method": "r²SCAN+rVV10", "program": "dft", "energy_above_hull_meV_per_atom": 8, "magnetic_order": "ferromagnetic", "kind_of_order_is_decided_in_this_method": false}, "notes_on_the_results": {"notes": ["Every transition is moved up by 1.20 eV, which makes the least direct gap 2.04 eV, as in HSE06. The band gap in HSE06 is 2.02 eV, and without a phonon or the flip of a spin nothing is absorbed between the two.", "The transition across r²SCAN+rVV10's least direct gap, at a point near k = (0.64, −0.31, 0.41), is weak: its Kane energy 2|p|²/m is 0.01 eV, as a mean over polarisations (0.02 across c and 0.00 along c). That is summed over the 2 transitions within about 0.03 eV of the lowest. No transition at that point up to 3.0 eV higher has a mean Kane energy of 1 eV.", "The polarisations' onsets lie close together: their spread, from where one reaches 1 per μm to where all do, is 0.06 eV.", "Up to 9 eV, the mean ε₂, smoothed by 0.1 eV, has 6 peaks, of which the lowest in energy and the most prominent are 3.0 at 2.6 eV, 1.4 at 3.9 eV, 1.5 at 4.6 eV and 2.4 at 6.2 eV.", "Light of 589 nm lies above the direct gap, so the index there is the real part of a complex one, which we haven't tested and which can change fast with the wavelength. The mean index rises by 0.3894 from 656 to 486 nm, for an Abbe number of 3.4, which doesn't count, since the crystal absorbs at or near those wavelengths.", "Sunlight (AM1.5G) offers 14.2 mA/cm² above the band gap of 2.02 eV, of which a film 500 nm thick on a mirror, with no reflection at its front, absorbs 13.5. With only the radiative loss of a perfect absorber with that gap, a film's efficiency would be 21.3%. That is as uncertain as the absorption near the edge.", "The shift exceeds the gap that it corrects, so the strength of the absorption near the edge is uncertain. Where that absorption is strong, the index is uncertain too, even at long wavelengths. In a magnet one shift for all transitions is crude, and those within an ion's own shell, which colour many such crystals, are missing. Its magnetic order, with its orbitals, has less symmetry than the given structure, and so adds to any difference between polarisations. Domains, or warmth, would average that part out. With Pu, spin–orbit coupling could lower the edge by anything from almost nothing to about 1.2 eV, and no value from this spectrum is corrected for that. If p, d or f levels of Pu form a band edge, spin–orbit coupling mixes them, which can brighten a weak or forbidden transition, though not one that parity forbids. r²SCAN+rVV10 misplaces the f levels of Pu, so the transitions from or to them are unreliable.", "The order of its spins splits polarisations that the given structure makes alike, so the spread of the onsets is unsure, and the birefringence may owe something to that order.", "The remaining notes are on the crystal's structure and ground state.", "The ground state's moments on plutonium are the spins alone, without the orbital moments that spin–orbit coupling brings. The real moments on plutonium, and their order, may be quite different, or they may vanish.", "The magnetic order is undecided, since the lowest states are too close to rank with confidence.", "The gap depends on the order: in r²SCAN+rVV10 and on the same k-points, another state, with opposed spins and no net moment, has a gap that is 0.09 eV wider.", "A distortion to a lower symmetry strains the crystal by up to 1.1% and shifts atoms by up to 0.03 Å, which is averaged out in the structure that is given."]}, "run_times": {"this_property": ["HSE06 single point with band energies, 2 runs (18 atoms, 18 k-points, bands at 8 k-points, spin-polarised): 17 to 24 min each on 16 vCPUs (Intel Xeon).", "PBEsol+U single point, 2 runs (18 atoms, 12 k-points, spin-polarised): 35 to 59 s each on 4 vCPUs (Intel Xeon).", "PBEsol+U search for the lowest filling of the orbitals (18 atoms, 12 k-points, spin-polarised, light settings): 8.4 min on 4 vCPUs (Intel Xeon).", "r²SCAN+rVV10 single point with independent-particle optics, 2 runs (18 atoms, 108 k-points, spin-polarised): 2.8 min (1 k-point for the optics, 52 empty bands) and 29 min (109 empty bands, k·p interpolation between the k-points) on 16 vCPUs (Intel Xeon).", "Together these used 20 vCPU-hours."]}}